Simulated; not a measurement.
{"formula": "TlCaO2Br", "space_group": "P2_1/m", "property": "electric field gradients and quadrupole couplings", "method": {"name": "r²SCAN", "program": "dft", "known_error": "In our tests on 74 crystals, 83 quadrupole couplings of various elements lay typically 10% from the measured ones, and within 25% four times in five, though small ones can be far off."}, "notes": ["The gradients are for atoms at rest. Vzz is the tensor's principal value of largest size. A coupling is the size of eQVzz/h, for the isotope's tabulated quadrupole moment Q (Stone, IAEA, INDC(NDS)-0833, 2021). A site's number counts its element's sites in the structure's order.", "Spin–orbit coupling is left out, which can move the gradients at and beside Tl. In our tests it moved some heavy elements' by next to nothing, and Bi's in Bi₂Se₃ by over half.", "We haven't compared a gradient at Tl with measurement, so the known error doesn't cover it.", "The remaining notes are on the crystal's structure and ground state.", "The gap in r²SCAN is typically 20 to 30% too narrow, by our tests."], "structure": {"cell": {"a": 6.595, "b": 4.226, "c": 8.05, "beta": 91.43}, "sites": [["Tl", "2e", 0.0711, 0.25, 0.1465], ["Ca", "2e", 0.1901, 0.25, 0.6038], ["Br", "2e", 0.4692, 0.25, 0.2883], ["O", "2e", 0.0804, 0.25, 0.8866], ["O", "2e", 0.9616, 0.25, 0.3842]], "relaxed_in": "r²SCAN", "starting_structure": "a calculated one from the Alexandria database"}, "values": {"sites": {"Tl": {"Vzz_1e21_V_per_m2": -49.2, "asymmetry": 0.49}, "Ca": {"Vzz_1e21_V_per_m2": 3.43, "asymmetry": 0.3, "isotope": "43Ca", "quadrupole_coupling_size_MHz": 3.38, "highest_NQR_line_MHz": 0.719}, "Br": {"Vzz_1e21_V_per_m2": 17.0, "asymmetry": 0.03, "Vzz_axis": "towards a neighbouring Tl", "isotope": "79Br", "quadrupole_coupling_size_MHz": 127, "highest_NQR_line_MHz": 63.5}, "O1": {"Vzz_1e21_V_per_m2": 8.39, "asymmetry": 0.65, "isotope": "17O", "quadrupole_coupling_size_MHz": 5.19, "highest_NQR_line_MHz": 1.46}, "O2": {"Vzz_1e21_V_per_m2": 12.5, "asymmetry": 0.03, "isotope": "17O", "quadrupole_coupling_size_MHz": 7.73, "highest_NQR_line_MHz": 2.32}}}, "ground_state": {"method": "r²SCAN", "program": "dft", "energy_above_hull_meV_per_atom": 24, "magnetic_order": "none"}, "notes_on_the_results": {"notes": ["By Löwdin's projections, Br's p orbital along the axis of Vzz holds 1.69 electrons, and the two across it 1.87 each on average. These counts move charge from anions to cations, so they compare only between sites with like neighbours, and to about 0.03 electron. In our tests an imbalance of under 0.2 electron followed the gradient poorly."]}, "run_times": {"this_property": ["r²SCAN single point with electric field gradients (10 atoms, 180 k-points): 21 s on 4 vCPUs (Intel Xeon).", "r²SCAN single point (10 atoms, 180 k-points): 32 s on 4 vCPUs (AMD EPYC).", "Together these used 3.5 vCPU-minutes."]}}